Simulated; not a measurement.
{"formula": "Al2AsP", "space_group": "I-42d", "property": "spin–orbit splittings at the band edges", "method": {"name": "r²SCAN with spin–orbit coupling", "program": "dft", "known_error": "In our tests on 11 semiconductors with no atom heavier than tellurium, r²SCAN's split-off energies were typically 5% under the measured ones (in Carrier and Wei, arXiv:cond-mat/0403409), while its gaps are usually too narrow, and its spin splittings have had only one test against measurement (Sakano et al., arXiv:1205.3005)."}, "notes": ["The bands, and so the gap, were made self-consistent with spin–orbit coupling, with no atom moved.", "The remaining notes are on the crystal's structure and ground state.", "The gap in r²SCAN is typically 20 to 30% too narrow, by our tests."], "values": {"r²SCAN_gap_without_the_coupling_eV": 1.84, "r²SCAN_gap_with_the_coupling_eV": 1.78, "valence_top_at": "Γ", "conduction_bottom_at": "Γ", "valence_split_off_energy_eV": 0.18, "valence_spin_splitting_meV": 0, "valence_spin_splitting_coefficient_α_eV_Å": "under 0.05", "conduction_spin_splitting_meV": 0, "conduction_spin_splitting_coefficient_α_eV_Å": "under 0.05"}, "structure": {"cell": {"a": 5.577, "c": 11.147}, "sites": [["Al", "8d", 0.2611, 0.25, 0.125], ["As", "4a", 0, 0, 0], ["P", "4b", 0, 0, 0.5]], "relaxed_in": "r²SCAN", "starting_structure": "a calculated one from the Alexandria database"}, "ground_state": {"method": "r²SCAN", "program": "dft", "energy_above_hull_meV_per_atom": 3, "magnetic_order": "none"}, "notes_on_the_results": {"notes": ["Without the coupling, the valence edge at Γ has three levels within 17 meV. With it, the second pair of levels there lies 13 meV lower than the first, and the third 186 meV lower. That fits one threefold level which the crystal field has split, with a split-off energy of 179 meV, though the levels' orbitals weren't examined.", "Without the coupling, the conduction edge isn't a threefold level that lies clear of the other bands, so it gets no split-off energy.", "Spins at the valence edge: the band's two branches lie within 1 meV of each other. Near Γ they have no splitting that is linear in k, or one with a coefficient under 0.05 eV Å.", "Spins at the conduction edge: the band's two branches lie within 1 meV of each other. Near Γ they have no splitting that is linear in k, or one with a coefficient under 0.05 eV Å."]}, "run_times": {"this_property": ["r²SCAN+SOC single point with band energies (8 atoms, 75 k-points, with a search for the band edges): 17 s on 16 vCPUs (AMD EPYC)."]}}